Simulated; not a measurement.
{"formula": "CdP2", "space_group": "P4_32_12", "property": "an insulator's onset of absorption, refractive index and limiting solar efficiency", "method": {"name": "an absorption spectrum, starting from the crystal as relaxed in r²SCAN", "program": "dft", "settings": {"gap": "G0W0", "wavelength": 589, "thickness": 500}, "run_in": "r²SCAN", "by_quantity": ["optical gap: r²SCAN with independent particles and G₀W₀'s gap, where absorption reaches 1 per μm; by direct transitions alone, 0.32 eV above the indirect gap", "band gap: G₀W₀ from r²SCAN", "birefringence: r²SCAN with independent particles and G₀W₀'s gap, at 589 nm; in size", "birefringence: r²SCAN with independent particles and G₀W₀'s gap, at long wavelengths; in size", "electronic permittivity: r²SCAN with independent particles and G₀W₀'s gap; a mean over directions", "refractive index: r²SCAN with independent particles and G₀W₀'s gap, at 589 nm; a mean over directions", "refractive index: r²SCAN with independent particles and G₀W₀'s gap, at long wavelengths; a mean over directions"], "in_general": "Direct transitions are summed as independent particles, usually on r²SCAN's bands, and all are moved by one shift, to the chosen method's least direct gap. Excitons, local fields, phonons and spin–orbit coupling are left out. Abbe numbers are typically a quarter too high, and absorption near the edge is often only half the measured. The DFT code gives the shifted dielectric function and the gap's transitions, from few k-points, since it interpolates by k·p theory. Our own scripts work out the absorption, indices, Kane energy and a film's limiting efficiency under NREL's ASTM G173 spectrum.", "caveats": ["A shift to G₀W₀'s gap, with no excitons to draw the absorption back down, tends to make the index and its dispersion too low, most where the gap is wide."]}, "notes": ["A shift to G₀W₀'s gap, with no excitons to draw the absorption back down, tends to make the index and its dispersion too low, most where the gap is wide. Our tests of the index and the Abbe number were with HSE06's gap."], "values": {"photon_energy_at_which_absorption_reaches_1_per_μm_in_eV": "2.53 (by direct transitions alone, 0.32 eV above the indirect gap)", "height_of_the_onset_of_absorption_above_the_band_gap_in_eV": 0.32, "Kane_energy_of_the_transition_across_the_least_direct_gap_in_eV": 0.05, "spread_of_the_onset_of_absorption_between_polarisations_in_eV": 0.03, "absorption_coefficient_at_589_nm_in_per_μm": 0, "limiting_solar_efficiency_of_a_film_500_nm_thick_in_%": 10.6, "refractive_index_at_589_nm": 3.24, "refractive_index_at_589_nm_if_that_lies_below_the_direct_gap": 3.24, "long-wave_refractive_index_by_independent_particles": 2.88, "electronic_permittivity_by_independent_particles": 8.32, "birefringence_at_589_nm": 0.091, "birefringence_at_589_nm_if_that_lies_below_the_direct_gap": 0.091, "long-wave_birefringence_by_independent_particles": 0.058, "Abbe_number": null, "band_gap_by_G₀W₀_to_which_the_spectrum_is_moved_in_eV": 2.22}, "structure": {"cell": {"a": 5.318, "c": 19.835}, "sites": [["Cd", "8b", 0.1264, 0.3478, 0.2016], ["P", "8b", 0.0202, 0.0231, 0.6261], ["P", "8b", 0.1925, 0.7147, 0.4348]], "relaxed_in": "r²SCAN", "starting_structure": "a calculated one from the Materials Project"}, "notes_on_the_results": {"notes": ["Optical spectrum by independent particles, in the DFT code with r²SCAN, without excitons, local fields, phonons or spin–orbit coupling. Every transition is moved up by 0.59 eV, which makes the least direct gap the same as in G₀W₀ from r²SCAN, 2.39 eV. The band gap in G₀W₀ from r²SCAN is 2.22 eV, and without phonons nothing is absorbed between the two.", "The transition across r²SCAN's least direct gap, at a point near k = (0.04, 0.04, 0), is weak: its Kane energy 2|p|²/m is 0.05 eV, as a mean over polarisations (0.08 across c and 0.00 along c). The first one at that point whose mean Kane energy is 1 eV or more lies 1.34 eV higher.", "Averaged over polarisations, absorption reaches 1 per μm (10⁴ cm⁻¹) at 2.53 eV, which is 0.32 eV above the band gap of 2.22 eV, and 10 per μm at 2.79 eV. At 589 nm (2.10 eV) there is none.", "The polarisations' onsets lie close together: their spread, from where one reaches 1 per μm to where all do, is 0.03 eV.", "Up to 9 eV, the mean ε₂ has a peak of 14 at 4.7 eV.", "With the ions held, the mean permittivity is 8.32 in the static limit, for a long-wave index of 2.88 and a birefringence of 0.058. At 589 nm the mean refractive index is 3.24 (3.27 across c and 3.18 along c), with a birefringence of 0.091. The mean index rises by 0.4934 from 656 to 486 nm, for an Abbe number of 4.5, which doesn't count, since the crystal absorbs at or near those wavelengths.", "Sunlight (AM1.5G) offers 10.3 mA/cm² above the band gap of 2.22 eV, of which a film 500 nm thick on a mirror, with no reflection at its front, absorbs 6.1 by direct transitions. With only the radiative loss of a perfect absorber with that gap, the film's efficiency would be 10.6%."]}, "run_times": {"this_calculation": ["G₀W₀@r²SCAN quasiparticle energies with their ground state, 2 runs (24 atoms, 1,394 bands, 100 eV screening cutoff): 7.8 min (2 k-points) and 14 min (4 k-points) on 4 vCPUs (AMD EPYC).", "G₀W₀@r²SCAN quasiparticle energies with their ground state, 3 runs (24 atoms): from 2.1 min (2 k-points, 1,491 bands, 105 eV screening cutoff) to 15 min (16 k-points, 1,394 bands, 100 eV screening cutoff) on 16 vCPUs (AMD EPYC), summing to 24 min.", "G₀W₀@r²SCAN quasiparticle energies with their ground state (24 atoms, 2 k-points, 5,461 bands, 260 eV screening cutoff): 24 min on 60 vCPUs (AMD EPYC).", "r²SCAN single point with independent-particle optics, 2 runs (24 atoms, 32 k-points): 27 s (1 k-point for the optics, 41 empty bands) and 11 min (104 empty bands) on 4 vCPUs (AMD EPYC).", "Together these used 33 vCPU-hours."]}}